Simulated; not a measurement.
{"material": "amorphous Sc₀.₇Ga₀.₃O₁.₅ on InGaAs₂", "family": "amorphous insulators on silicon, germanium and other cubic channels", "design": {"channel": "InGaAs2", "host": "Sc", "guest": "Ga", "share": 0.3, "nitrogen": 0}, "what": "one cell of amorphous Sc₀.₇Ga₀.₃O₁.₅", "formula": "Ga13Sc31O66", "method": "Quenched from the melt with the learned potential PET-MAD, which also gave the vibrations, and relaxed with its cell in r²SCAN (our DFT code). The gap with vibrations is from one snapshot, so its difference from the gap at rest is noisy. A gap is at Γ. It passes over one filled level for every 20 anions, and up to as many empty ones that are spread over fewer than ten atoms. Our DFT code is version 0.2.0, and VASP is version 6.6.1, in our patched build r10. PET-MAD gives forces in two ways, as the gradient of its energy and by a quicker direct prediction, which needn't agree with it. This cell was quenched with the gradient, and the glasses in the method's own check against measurements with the direct forces. The optical permittivity is from r²SCAN in VASP.", "check_against_measurements": {"summary": "This method failed its check, against internal photoemission from one group on 12 channels and photoemission from seven groups on silicon. Between channels, a change in the insulator's conduction edge over the channel's valence edge was 0.68 eV off (root mean square), where 0.5 was allowed and predicting no change gives 0.70. A change of insulator was 0.69 eV off for electrons, against 0.64, and 0.87 for holes, against 0.92. Without silica, both were about twice as far off as predicting no change. Against internal photoemission, the conduction edges of insulators other than silica lay 0.5 eV too low on silicon, on average, and 0.5 eV too high on germanium. Barriers for holes were 0.7 eV too high on average, and Al₂O₃'s and HfO₂'s on silicon 0.9 to 2.3 eV too high. Nine of the alloy channels weren't compared, SiGe among them. The channel's gap, which the barrier for electrons subtracts, is unchecked, as are the density, the permittivity and the bonds.", "properties": {}}, "caveats": ["By our own rule, a cell is partly crystallised if its cations' strongest Bragg peak is over half a perfect crystal's. Glassy ones have 0.15 to 0.4 of it, and some lie between.", "The hybrid's gaps of these glasses can miss those of real films by about 2 eV either way. Silica's is 9.9 eV against a measured 8.9 (Afanas'ev and Stesmans, 2000)."], "quench_ps": 15.0, "partly_crystallised": false, "density_g_cm3": 4.111, "optical_permittivity_zz": 4.047, "gap_ev": {"r2scan": 3.975, "hse06": 5.093, "dielectric_dependent_pbe0": 5.814, "dielectric_dependent_pbe0_with_vibrations": 5.478}, "cations": {"Ga": {"anions_around": 4.615, "median_bond_angstrom": 1.889}, "Sc": {"anions_around": 5.903, "median_bond_angstrom": 2.111}}, "largest_force_left_ev_angstrom": 0.053, "structure_from_learned_potential": {"lattice_angstrom": [[11.075, 0.0, 0.0], [0.0, 11.075, 0.0], [0.0, 0.0, 11.075]], "sites_fractional": [["Ga", 0.2166, 0.2501, 0.4276], ["O", 0.8414, 0.8402, 0.5985], ["O", 0.3877, 0.9603, 0.5159], ["Sc", 0.1618, 0.7899, 0.9224], ["O", 0.4701, 0.9671, 0.1277], ["Sc", 0.7776, 0.012, 0.6327], ["O", 0.224, 0.9955, 0.1376], ["O", 0.3519, 0.2425, 0.5165], ["Sc", 0.9004, 0.8484, 0.4205], ["O", 0.1051, 0.6418, 0.827], ["O", 0.7862, 0.5278, 0.9457], ["O", 0.6324, 0.0065, 0.521], ["O", 0.1728, 0.1034, 0.3572], ["Sc", 0.8377, 0.4143, 0.0808], ["O", 0.0621, 0.879, 0.5099], ["Sc", 0.3443, 0.9931, 0.7085], ["Sc", 0.4214, 0.3491, 0.9882], ["Sc", 0.2567, 0.6168, 0.7209], ["Sc", 0.6529, 0.3922, 0.3069], ["O", 0.5367, 0.3855, 0.6315], ["Sc", 0.6554, 0.6401, 0.0328], ["O", 0.7197, 0.9142, 0.7786], ["O", 0.867, 0.3684, 0.6506], ["Sc", 0.587, 0.4995, 0.8032], ["O", 0.3561, 0.657, 0.4698], ["Sc", 0.4675, 0.7682, 0.7949], ["O", 0.7199, 0.1848, 0.7121], ["Ga", 0.9416, 0.1522, 0.0305], ["O", 0.0967, 0.609, 0.3033], ["Sc", 0.3733, 0.3219, 0.681], ["O", 0.3272, 0.7103, 0.905], ["O", 0.739, 0.8185, 0.2865], ["Sc", 0.8911, 0.2413, 0.7813], ["Sc", 0.7288, 0.7336, 0.7093], ["Sc", 0.5207, 0.563, 0.5484], ["O", 0.4776, 0.8505, 0.3197], ["Ga", 0.7375, 0.6507, 0.3292], ["Ga", 0.1138, 0.1033, 0.1999], ["O", 0.5635, 0.7595, 0.6334], ["O", 0.3426, 0.5715, 0.2325], ["O", 0.4345, 0.5705, 0.7264], ["O", 0.2423, 0.8288, 0.3292], ["Ga", 0.8578, 0.5371, 0.5522], ["O", 0.2695, 0.4496, 0.0426], ["O", 0.9423, 0.0869, 0.6848], ["Sc", 0.1436, 0.3207, 0.9409], ["Ga", 0.3902, 0.4122, 0.278], ["O", 0.1694, 0.6996, 0.0888], ["O", 0.687, 0.5538, 0.65], ["O", 0.4515, 0.1222, 0.3119], ["Ga", 0.0653, 0.3838, 0.628], ["Ga", 0.7152, 0.9626, 0.9332], ["O", 0.2291, 0.3845, 0.3263], ["Sc", 0.9563, 0.5392, 0.859], ["O", 0.016, 0.4899, 0.5116], ["O", 0.011, 0.4708, 0.0392], ["Ga", 0.5831, 0.1719, 0.8134], ["O", 0.2938, 0.3114, 0.8473], ["O", 0.8596, 0.6684, 0.439], ["O", 0.5029, 0.3379, 0.1758], ["O", 0.3119, 0.8036, 0.6892], ["Sc", 0.3427, 0.9783, 0.2825], ["Sc", 0.7012, 0.3351, 0.5785], ["O", 0.4001, 0.1761, 0.0318], ["O", 0.1786, 0.0443, 0.6578], ["O", 0.5105, 0.5245, 0.9842], ["Sc", 0.5411, 0.1424, 0.1476], ["O", 0.9795, 0.8432, 0.2451], ["Sc", 0.3724, 0.6196, 0.0533], ["Ga", 0.5921, 0.864, 0.1881], ["O", 0.2205, 0.9659, 0.881], ["O", 0.7501, 0.4563, 0.4436], ["O", 0.2312, 0.4479, 0.6237], ["O", 0.8493, 0.2751, 0.962], ["O", 0.0432, 0.1611, 0.8851], ["Sc", 0.1782, 0.5481, 0.454], ["O", 0.4976, 0.4502, 0.3952], ["Ga", 0.079, 0.024, 0.7949], ["Ga", 0.4394, 0.6818, 0.3175], ["O", 0.4598, 0.1444, 0.7002], ["Sc", 0.844, 0.9245, 0.1568], ["O", 0.7759, 0.2951, 0.2112], ["Sc", 0.7903, 0.1451, 0.3185], ["O", 0.0843, 0.2499, 0.5303], ["O", 0.025, 0.8652, 0.8119], ["O", 0.0915, 0.2357, 0.1008], ["O", 0.942, 0.088, 0.1975], ["Sc", 0.0475, 0.0682, 0.5292], ["O", 0.5506, 0.3286, 0.8618], ["O", 0.8785, 0.0393, 0.4454], ["Sc", 0.1435, 0.5127, 0.1589], ["O", 0.6598, 0.2336, 0.4271], ["O", 0.695, 0.0382, 0.2112], ["O", 0.5893, 0.6693, 0.4066], ["O", 0.4533, 0.938, 0.849], ["Sc", 0.4977, 0.1336, 0.4862], ["O", 0.6246, 0.6867, 0.857], ["O", 0.0385, 0.3858, 0.7973], ["Ga", 0.1226, 0.7634, 0.2387], ["O", 0.8952, 0.6287, 0.706], ["O", 0.8713, 0.0012, 0.991], ["Sc", 0.2477, 0.8191, 0.5132], ["O", 0.5177, 0.7072, 0.1447], ["O", 0.7035, 0.8364, 0.0507], ["O", 0.1483, 0.6768, 0.5823], ["Sc", 0.0081, 0.768, 0.6647], ["O", 0.6241, 0.0988, 0.9578], ["Sc", 0.3554, 0.01, 0.9933], ["Sc", 0.5475, 0.858, 0.4879], ["O", 0.7293, 0.5467, 0.1951]]}, "structure_after_r2scan": {"lattice_angstrom": [[10.978, 0.019, 0.086], [0.019, 11.203, -0.019], [0.086, -0.019, 11.023]], "sites_fractional": [["Ga", 0.216, 0.2511, 0.4282], ["O", 0.8423, 0.8406, 0.5975], ["O", 0.3898, 0.9583, 0.517], ["Sc", 0.1644, 0.7906, 0.9199], ["O", 0.4707, 0.9686, 0.1264], ["Sc", 0.7776, 0.0115, 0.6325], ["O", 0.225, 0.9977, 0.1381], ["O", 0.3507, 0.2385, 0.5177], ["Sc", 0.9012, 0.848, 0.4193], ["O", 0.1053, 0.6424, 0.8288], ["O", 0.7823, 0.5242, 0.9428], ["O", 0.6345, 0.0056, 0.5183], ["O", 0.1731, 0.105, 0.3579], ["Sc", 0.8323, 0.4114, 0.0786], ["O", 0.0643, 0.878, 0.508], ["Sc", 0.3448, 0.9913, 0.7088], ["Sc", 0.4225, 0.3504, 0.991], ["Sc", 0.2565, 0.6154, 0.7195], ["Sc", 0.6521, 0.3906, 0.3101], ["O", 0.5384, 0.3869, 0.6363], ["Sc", 0.6543, 0.6402, 0.0314], ["O", 0.7191, 0.9132, 0.7779], ["O", 0.8666, 0.3663, 0.6537], ["Sc", 0.5887, 0.4993, 0.8038], ["O", 0.3568, 0.658, 0.4719], ["Sc", 0.4673, 0.768, 0.7939], ["O", 0.72, 0.1823, 0.7122], ["Ga", 0.9425, 0.1523, 0.0303], ["O", 0.0965, 0.6125, 0.3057], ["Sc", 0.3721, 0.3206, 0.6799], ["O", 0.3288, 0.7092, 0.9055], ["O", 0.7402, 0.8183, 0.2844], ["Sc", 0.8912, 0.2387, 0.7813], ["Sc", 0.7295, 0.7348, 0.7082], ["Sc", 0.5213, 0.5635, 0.5479], ["O", 0.4803, 0.8525, 0.3193], ["Ga", 0.7382, 0.6527, 0.3247], ["Ga", 0.114, 0.1056, 0.2003], ["O", 0.5647, 0.7597, 0.6311], ["O", 0.3424, 0.5718, 0.2352], ["O", 0.4363, 0.5741, 0.726], ["O", 0.2488, 0.8244, 0.3262], ["Ga", 0.8532, 0.5391, 0.5515], ["O", 0.2676, 0.4506, 0.046], ["O", 0.9422, 0.0839, 0.6857], ["Sc", 0.1422, 0.3235, 0.9419], ["Ga", 0.389, 0.4152, 0.2798], ["O", 0.1693, 0.6985, 0.0878], ["O", 0.6884, 0.5571, 0.6475], ["O", 0.4515, 0.1204, 0.3115], ["Ga", 0.061, 0.3844, 0.6273], ["Ga", 0.715, 0.9632, 0.9321], ["O", 0.2276, 0.3859, 0.3301], ["Sc", 0.9558, 0.5394, 0.8582], ["O", 0.0135, 0.4913, 0.5126], ["O", 0.0068, 0.4708, 0.0401], ["Ga", 0.5817, 0.1732, 0.816], ["O", 0.296, 0.3176, 0.8489], ["O", 0.8564, 0.6691, 0.4387], ["O", 0.5014, 0.338, 0.1776], ["O", 0.3087, 0.8031, 0.6914], ["Sc", 0.3434, 0.9783, 0.2812], ["Sc", 0.7021, 0.3306, 0.5794], ["O", 0.4012, 0.1779, 0.0314], ["O", 0.179, 0.0414, 0.6568], ["O", 0.5103, 0.5251, 0.9848], ["Sc", 0.5424, 0.1438, 0.1464], ["O", 0.9825, 0.8454, 0.2429], ["Sc", 0.3702, 0.6192, 0.0537], ["Ga", 0.5927, 0.8652, 0.1856], ["O", 0.2211, 0.9672, 0.8814], ["O", 0.7513, 0.4509, 0.4453], ["O", 0.2308, 0.448, 0.6222], ["O", 0.8497, 0.2734, 0.9618], ["O", 0.0453, 0.1621, 0.8835], ["Sc", 0.1782, 0.5481, 0.454], ["O", 0.495, 0.4476, 0.3997], ["Ga", 0.0784, 0.0229, 0.796], ["Ga", 0.4369, 0.6861, 0.3165], ["O", 0.4579, 0.146, 0.7039], ["Sc", 0.8456, 0.9252, 0.1545], ["O", 0.7712, 0.2911, 0.2099], ["Sc", 0.7893, 0.1423, 0.3187], ["O", 0.0826, 0.2493, 0.5331], ["O", 0.026, 0.8652, 0.8123], ["O", 0.0907, 0.2365, 0.1016], ["O", 0.9417, 0.0876, 0.1972], ["Sc", 0.0501, 0.0665, 0.5281], ["O", 0.5582, 0.329, 0.8674], ["O", 0.8799, 0.0372, 0.445], ["Sc", 0.1386, 0.5157, 0.1589], ["O", 0.6583, 0.2321, 0.4285], ["O", 0.6949, 0.0362, 0.2115], ["O", 0.5882, 0.6675, 0.4028], ["O", 0.4548, 0.9369, 0.8475], ["Sc", 0.4973, 0.1296, 0.4849], ["O", 0.6249, 0.6867, 0.8568], ["O", 0.0389, 0.3873, 0.7982], ["Ga", 0.125, 0.7636, 0.2389], ["O", 0.8952, 0.6308, 0.7074], ["O", 0.8711, 0.0042, 0.9891], ["Sc", 0.249, 0.8173, 0.5139], ["O", 0.5148, 0.7101, 0.142], ["O", 0.7057, 0.8375, 0.0485], ["O", 0.1478, 0.6764, 0.582], ["Sc", 0.0082, 0.7689, 0.6645], ["O", 0.6233, 0.0981, 0.9587], ["Sc", 0.3573, 0.013, 0.9926], ["Sc", 0.5513, 0.8574, 0.4862], ["O", 0.7279, 0.5449, 0.1947]]}, "run_times": ["r²SCAN and HSE06 on the channel's crystal in our DFT code (8 atoms): 279 s on 16 vCPUs (AMD EPYC).", "melt and quench of the insulator on the channel with PET-MAD, 10 runs (250 atoms): 1,109 to 1,660 s each on 16 vCPUs (AMD EPYC).", "r²SCAN relaxation of the stack in our DFT code, 10 runs (250 atoms): 222 to 806 s each on 16 vCPUs (AMD EPYC, Intel Xeon).", "melt, quench and vibrations of the glass with PET-MAD, on its energy's gradient, 6 runs (110 atoms): 4,168 to 4,472 s each on 4 vCPUs (AMD EPYC).", "r²SCAN relaxation of the glass in our DFT code, 6 runs (110 atoms): 102 to 1,292 s each on 16 vCPUs (AMD EPYC, Intel Xeon).", "levels of the glass in our DFT code, once with HSE06 and twice with dielectric-dependent PBE0, 6 runs (110 atoms): 238 to 646 s each on 16 vCPUs (AMD EPYC, Intel Xeon)."]}